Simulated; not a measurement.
{"formula": "BaLa5P6", "space_group": "C2/m", "property": "relaxed structure and formation energy", "method": {"name": "r²SCAN+rVV10", "program": "dft"}, "notes": ["A learned potential took the relaxation's first steps, and DFT finished it. No distortion of lower symmetry was looked for, except any that an order of spins or orbitals brings, so the crystal may be unstable against one.", "The hull is built from a list of measured and predicted phases of these elements, in the same method. Most of those were relaxed by a learned potential and then loosely by DFT, which in a few left the potential's cell as it was.", "The states at the Fermi level are averaged over about 0.1 eV.", "A label such as La1 counts that element's sites, in the structure's order.", "Our list of phases has no other structure of this formula, so none was compared."], "values": {"formation_energy_eV_per_atom": -1.637, "energy_above_hull_meV_per_atom": 86, "cohesive_energy_eV_per_atom": 5.36, "band_gap_eV": 0.0, "states_at_fermi_level_per_eV_per_atom": 0.65, "unenhanced_sommerfeld_coefficient_mJ_per_K2_per_mol_of_atoms": 1.52, "density_g_per_cm3": 4.91, "volume_Å3_per_atom": 28.67, "magnetic_order": "none", "dimensions_of_bonding": 3, "is_polar": false, "nearest_neighbours_Å": {"La–P": 2.93, "Ba–P": 3.19}, "neighbours": {"Ba": "6 P at 3.19 Å [BaP₆ octahedron]", "La1": "6 P (2 at 2.93 and 4 at 3.08 Å) [LaP₆ octahedron, angles 85 to 95°]", "La2": "6 P (4 at 3.04 and 2 at 3.06 Å) [LaP₆ octahedron, angles 88 to 95°]", "La3": "6 P (2 at 2.95, 2 at 3.06 and 2 at 3.08 Å) [LaP₆ octahedron, angles 88 to 95°]", "P1": "5 La (1 at 2.93 and 4 at 3.06 Å) and 1 Ba at 3.19 Å", "P2": "5 La (1 at 2.95, 2 at 3.04 and 2 at 3.08 Å) and 1 Ba at 3.19 Å"}, "lowest_mixture_of_other_formulas": [{"formula": "LaP", "space_group": "Fm-3m", "share_of_atoms": 0.833, "formation_energy_eV_per_atom": -1.819, "structure_is_from": "the Materials Project"}, {"formula": "Ba5P4", "space_group": "Cmce", "share_of_atoms": 0.094, "formation_energy_eV_per_atom": -1.291, "structure_is_from": "the Materials Project"}, {"formula": "Ba3P4", "space_group": "Fdd2", "share_of_atoms": 0.073, "formation_energy_eV_per_atom": -1.186, "structure_is_from": "the Materials Project"}], "energy_above_that_mixture_meV_per_atom": 86}, "structure": {"cell": {"a": 7.503, "b": 13.001, "c": 7.487, "beta": 109.55}, "sites": [["Ba", "2a", 0, 0, 0], ["La", "2d", 0, 0.5, 0.5], ["La", "4g", 0, 0.3325, 0], ["La", "4h", 0, 0.1649, 0.5], ["P", "4i", 0.2625, 0, 0.7417], ["P", "8j", 0.2394, 0.3256, 0.7426]], "relaxed_in": "r²SCAN+rVV10", "before_relaxation": {"source": "a guess, made by putting other elements into a known structure and scaling its cell", "space_group": "C2/m", "cell": {"a": 7.427, "b": 12.882, "c": 7.419, "beta": 109.57}, "sites": [["Ba", "2a", 0, 0, 0], ["La", "2d", 0, 0.5, 0.5], ["La", "4g", 0, 0.332, 0], ["La", "4h", 0, 0.1626, 0.5], ["P", "4i", 0.2616, 0, 0.7453], ["P", "8j", 0.2404, 0.327, 0.7419]]}}, "notes_on_the_results": {"notes": ["Through its 6 P, Ba shares edges with 12 La, and corners with 6 La. Through their 6 P, La1 and La3 each share edges with 2 Ba and 10 La, and corners with 2 Ba and 4 La (La–P–La 175°). Through its 6 P, La2 shares edges with 3 Ba and 9 La, and corners with 6 La (La–P–La 175°).", "The formation energy is relative to bcc Ba, double hcp La and black P (measured enthalpies usually start from red P or else from white P, which lies higher).", "No lower state came from starting with parallel spins."], "on_the_method": {"known_error": "On compounds with a large volume per atom in our tests, it missed measured formation enthalpies by 0.06 eV per atom and volumes by 1.7% on average. Its competing phases and elements may have used any of our builds. Put on one zero, their energies agreed within 0.13 meV per atom in nine of ten, but about one magnetic run in fifty ended in another state."}}, "run_times": {"relaxation_and_ground_state": ["The learned potential PET-MAD, first guess at the structure, which DFT may not use (12 atoms): 12 s on 4 vCPUs (AMD EPYC).", "r²SCAN+rVV10 single point (12 atoms, 3×3×3 k-mesh, spin-polarised): 15 s on 4 vCPUs (AMD EPYC).", "r²SCAN+rVV10 single point, 4 runs (12 atoms): from 8 s (96 k-points, light settings) to 13 s (288 k-points) on 16 vCPUs (AMD EPYC), summing to 42 s.", "r²SCAN+rVV10 relaxation (12 atoms, 5×5×5 k-mesh, 5 steps): 13 s on 16 vCPUs (AMD EPYC).", "r²SCAN+rVV10 single point with band energies (12 atoms, 135 k-points, bands at 211 k-points): 22 s on 16 vCPUs (AMD EPYC).", "Together these used 22 vCPU-minutes."]}}